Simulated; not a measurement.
{"formula": "SrLa12Co6", "space_group": "Im-3", "property": "magnetic ordering temperature, exchange couplings and magnons", "method": {"name": "r²SCAN linear response, with a classical Monte Carlo", "program": "The DFT code and UppASD 6.0.2"}, "notes": ["The spins are turned slightly, with all the electrons free to relax, and the energy is mapped on E = −Σ J e·e over pairs of unit vectors, so a positive J favours parallel spins.", "The model leaves out anisotropy, which can hold a collinear order against a small gain.", "The Curie–Weiss temperature is much rougher than an ordering temperature, and can have the wrong sign where couplings compete.", "A coupling's neighbours are the number of such pairs that an atom of its first site has, on average.", "The remaining notes are on the crystal's structure and ground state.", "r²SCAN puts the magnetic metals Cr, Fe and Co too low in energy beside many of their compounds, so one that has been made can seem unstable, most of all where that element is among its competing phases.", "r²SCAN can give a metal moments that are too large, or that the real one lacks, and can choose the wrong order."], "caution": "Some of these results are doubtful; see the notes after them.", "structure": {"cell": {"a": 10.387}, "sites": [["Sr", "2a", 0, 0, 0], ["La", "24g", 0, 0.1989, 0.3213], ["Co", "12e", 0.1106, 0, 0.5]], "relaxed_in": "r²SCAN", "starting_structure": "a guess, made by putting other elements into a known structure and scaling its cell"}, "values": {"curie_temperature_K": null, "mean_field_temperature_K": null, "curie_weiss_temperature_K": 166, "model_keeps_the_order": false, "magnon_bandwidth_meV": null, "mean_spins_with_what_they_induce_μB": {"Co": 0.43}, "chief_couplings": [{"pair": "Co–Co", "distance_Å": 2.3, "neighbours": 1, "spins": "parallel", "J_meV": 46.6}, {"pair": "Co–Co", "distance_Å": 4.2, "neighbours": 4, "spins": "67% opposed", "J_meV": -2.0}, {"pair": "Co–Co", "distance_Å": 6.45, "neighbours": 4, "spins": "67% opposed", "J_meV": 1.9}, {"pair": "Co–Co", "distance_Å": 6.68, "neighbours": 8, "spins": "67% opposed", "J_meV": -0.6}]}, "ground_state": {"method": "r²SCAN", "program": "dft", "energy_above_hull_meV_per_atom": 90, "magnetic_order": "ferrimagnetic", "kind_of_order_is_decided_in_this_method": false}, "notes_on_the_results": {"notes": ["In this calculation it is a metal. The moment on La (0.14 μB) counts as induced, and not as a spin. Induced moments are by Hirshfeld's partitioning.", "All of one atom's couplings add up to: Co +54.9 meV. In such a sum each counts as positive where it favours this order. The model fades them out between 12 and 24 Å, and each sum is of the faded ones, though the chief couplings are given whole. In the model, parallel spins lie 6.2 meV per spin above this order, with the structure held.", "Cooled in UppASD, the model ends in a spiral or canted state, 0.77 meV per spin below this order. That gain is 2.7% of the cooled state's energy. In that state the Co–Co pairs at 4.20 Å that are parallel in this order have a mean cosine of −0.50, and the Co–Co pairs at 6.45 Å that are parallel in this order have a mean cosine of −0.50.", "In a classical Monte Carlo (UppASD) the cooled state orders at 57 K, against 220 K in mean field. Since that state isn't the collinear order that was calculated, neither of its temperatures is given as a value. Couplings from small turns may not hold so far from the calculated order, so they suggest only that turning some spins would lower it. Moments this small change their size as they turn, which the model leaves out, so the temperatures may be wrong by a factor of two or more. In a ferrimagnet the Curie–Weiss temperature describes only the susceptibility far above the transition, and says little about the transition itself.", "The response is on a k-mesh of 216 points, with a smearing of 0.1 eV.", "A metal's distant couplings converge slowly. In our test on 142 metals of up to 16 atoms, by the force theorem, a k-mesh 1.5 times as fine, with the couplings faded out by 36 Å, changed the mean-field temperature by a median 1%. It changed those stiffnesses and magnon speeds that we would give as values by a median 3%, and one in ten by over 14%, and it reversed the order's stability against small turns in 9 of the metals.", "The remaining notes are on the crystal's structure and ground state.", "The magnetic order is undecided, since the lowest states are too close to rank with confidence."]}, "run_times": {"this_property": ["r²SCAN single point (19 atoms, 3×3×3 k-mesh, spin-polarised, light settings): 35 s on 4 vCPUs (Intel Xeon).", "r²SCAN single point with exchange couplings (19 atoms, 6×6×6 k-mesh, spin-polarised): 21 min on 60 vCPUs (Intel Xeon).", "UppASD, classical Heisenberg Monte Carlo temperature scan with the model's ground state (6 spins and 1,863 couplings per cell, supercells of some thousands of spins): 5.8 min on 2 vCPUs (AMD EPYC).", "Together these used 22 vCPU-hours."]}}